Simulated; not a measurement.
{"subject": "wurtzite CdS with Ga on 6.25% of the Cd sites (1.2×10²¹ cm⁻³)", "series": ["Dopants on 6.25% of the Cd sites of wurtzite CdS (1.2×10²¹ cm⁻³)", "Ga on Cd in wurtzite CdS"], "host": {"name": "wurtzite CdS", "space_group": "P6_3mc", "conventional_vectors_ang": {"a": [2.072, 3.588, 0.0], "b": [2.072, -3.588, 0.0], "c": [0.0, 0.0, -6.736]}, "about": "Its lattice was relaxed beforehand in our DFT code, with r²SCAN+rVV10.", "conduction_edge_at": "Γ", "valence_edge_at": "Γ"}, "cell": {"about": "One neutral dopant in a periodic cell with the undoped lattice, so the dopants form an ordered array, all of them substitutional, with no pairs, clusters or compensating defects. It doesn't show whether so much can be dissolved, or how much of it would be active in a real sample. In particular, one neutral dopant can't form a negative DX centre by taking another's electron.", "formula": "Cd15S16Ga", "nearest_dopants_apart_ang": 8.3, "vectors_ang": [[4.144, 7.177, 0.0], [-4.144, 7.177, 0.0], [0.0, 0.0, 13.472]]}, "structure": {"method": "r²SCAN in VASP 6.6.1 (our patched build), on a k-mesh of 4×4×4, shifted off Γ, with our own optimiser. PBEsol first relaxed 6 starts with no symmetry in a cell of 72 atoms: the dopant on its site, with its neighbours moved out or in, with a bond broken in either of two ways, and shaken. r²SCAN then relaxed the lowest few there, each with the symmetry that it nearly had, and the best once more with no symmetry and a bond stretched. The lowest, and up to three others that might be lower at this concentration, were then relaxed in this cell. A form with less symmetry is taken only if it's lower by about 0.03 eV. In r²SCAN, a dopant whose valence differs from the replaced atom's began with a moment, and unless one is given lost it, or was lower without it. A hybrid's own relaxation, which wasn't run, might trap a carrier that this leaves free.", "site": "Cd site, beside 4 S", "point_group": "3m", "keeps_the_site's_symmetry": true, "dopant's_move_ang": 0.01, "bonds_ang": ["S 2.365", "S 2.372", "S 2.372", "S 2.372"], "the_replaced_atom's_bonds_ang": ["S 2.532", "S 2.532", "S 2.532", "S 2.538"], "atoms_near_the_dopant_ang": ["Ga 0.000 0.000 0.000", "S 0.000 0.000 2.365", "S 0.000 2.252 -0.744", "S 1.950 -1.126 -0.744", "S -1.950 -1.126 -0.744", "Cd 0.000 2.378 -3.331", "Cd 2.059 -1.189 -3.331", "Cd -2.059 -1.189 -3.331", "Cd 0.000 2.390 3.354", "Cd 2.070 -1.195 3.354", "Cd -2.070 -1.195 3.354"]}, "lattice_strain": {"method": "r²SCAN in VASP 6.6.1 (our patched build): the doped cell's stress, less the undoped cell's and corrected for the plane waves' cutoff and the forces left on its atoms, over the host's stiffness. This is the strain that would free the cell, to first order, averaged over the dopant's orientations. It includes the free carriers' own effect. The bands below are at the undoped lattice, and the gap's further change is the undoped host's under this strain, in r²SCAN.", "known_error": "Against measured lattices, for 17 dopants in Si, Ge, diamond, GaAs, GaSb and two oxides, the median error in the strain over the dopants' density was 0.25 Å³, or 9%, with every sign right, which passed our check. In those oxides, Nb's in SrTiO₃ was 1% too large, and Sn's in In₂O₃ 37% too small. It has no layered host.", "mean_linear_strain_percent": -0.129, "by_axis_percent": {"across c": -0.108, "along c": -0.172}, "linear_strain_over_the_dopants'_density_ang3": -1.03, "gap's_further_change_eV": 0.011}, "bands": {"method": "Each method is a self-consistent run in VASP 6.6.1 (our patched build) on the structure above, with a Gaussian smearing of 0.08 eV and no spin–orbit coupling. Our own script unfolds its orbitals by projecting them on the host's Bloch states. A doped cell's band edge is where most of the weight of the host's edge state has gone, so the dopant's own states may lie in the gap beyond it. Where the dopant splits degenerate states, an edge or valley is the mean of those that fold onto one k-point of the cell. Changes are from the same cell with no dopant, and an edge's own shift is against the mean potential at the cores of the host's atoms beyond the dopant's neighbours. A share on an atom is that of the weight within all the atoms' spheres. Carriers count as free where over half of their orbital (or 35%, if that gives a whole number of them) lies on the host's few states nearest the edge, or nearly all on its nearest dozen, and the edge itself holds some. Two filled orbitals that share one such state evenly count as one. The plane waves reach 430 eV, with the PAW files Cd_GW, Ga_d_GW and S_GW. The undoped host's Fermi surface for that many carriers comes from fine k-meshes of its primitive cell, in the same method, at 0 K, and gives the rigid bands' values. The unfolded band's shift and slope at one pair of k-points then give the values with the dopant, and those with the same carriers in a uniform background in its place. Those points lie away from the array's Bragg planes, on HSE06's surface for the nearest of 0.5, 1, 2 or 3 carriers in the cell. An ordered array also slows an orbital just by mixing in the host's states that it folds nearby, as a random alloy wouldn't. So the slope is divided by that which the same mixture of up to 14 of the nearest would have in the rigid bands. The Fermi level and the edges keep the array's repulsion between those states, except among nearly level ones, whose mean is taken. The optical mass is ne²/ε₀ωp², with ωp unscreened, so a measured plasma edge lies lower by about √ε∞. It has no enhancement by phonons. None of these functionals has the carriers' dynamical screening, which narrows a real doped crystal's gap, and only the hybrid has part of their exchange. The absorption edge is the lowest vertical transition that the carriers don't block, whether or not it's allowed, with no excitons or band tails. The band that holds no carriers is taken to shift as its edge does.", "known_error": "The masses missed our check against measured plasma energies: for 10 pairs of host and dopant, HSE06's median error was 32%, and the meta-GGAs' 19 to 34%. In HSE06, Mo in In₂O₃ got no mass, and counts as a miss. P in Ge was within 1%, Sn in In₂O₃ about 10% too light, C in GaAs 45% too heavy, and Nb in SrTiO₃ 65% too light. Two labs' masses for Al in ZnO themselves differ by a factor of 1.8. The rise of the absorption edge, or of the Fermi level over the valence edge, missed our check: for 10 donors in oxides and GaN, HSE06's was always above the measured one, by a median of 0.24 eV, or 82%, and the meta-GGAs' by 0.23 to 0.29 eV. It had the right order in 39 of the 41 pairs of one lab's samples that differ by over 0.05 eV. The gap's narrowing by carriers missed our check: for Si in β-Ga₂O₃ and Zn in GaAs, HSE06 gave only about 12% of that inferred from measurements, and the meta-GGAs about 5%. In our tests on F in ZnO and Al in Si, a cutoff of 620 eV with finer grids moved the meta-GGAs' change of gap, Fermi level and mass by at most 1%. For Al in 54 atoms of Si, a finer k-mesh moved HSE06's by 3%, 1% and under 1%. The array's shape matters. For 147 dopants in two shapes of cell, scaled to one concentration, r²SCAN's change of gap differed by a median of 0.012 eV (28% of it), and for one in ten by over 0.04 eV, or more than its own size. Between two shapes of cell, for 120 donors and acceptors in r²SCAN, the dopant's effect on the Fermi level differed by a median of 0.006 eV (2% of its depth), and for one in ten by over 0.04 eV (9%). Its effect on the mass differed by under 4% of the mass for nine in ten.", "HSE06, a screened hybrid": {"k_mesh": "3×3×3, through Γ", "spin": "It was run without spin.", "outcome": "Each dopant gives 1 free electron to the host's conduction band, or 1.2×10²¹ cm⁻³.", "undoped_gap_eV": 2.218, "gap_change_eV": -0.342, "conduction_edge": {"shift_eV": -0.405, "weight_kept_percent": 83, "on_the_dopant_percent": 13.0, "split_between": [{"shift_eV": -0.405, "weight_percent": 83}, {"shift_eV": 0.79, "weight_percent": 14}]}, "valence_edge": {"shift_eV": -0.063, "weight_kept_percent": 88, "on_the_dopant_percent": 0.1}, "free_electrons": {"with_the_dopant": {"fermi_level_above_the_conduction_edge_eV": 1.372, "fermi_level_above_the_valence_edge_eV": 3.248, "absorption_edge's_rise_eV": 1.283, "optical_mass_in_electron_masses": 0.457, "unscreened_plasma_energy_eV": 1.94}, "undoped_in_a_uniform_background": {"gap_change_eV": -0.145, "fermi_level_above_the_conduction_edge_eV": 1.424, "absorption_edge's_rise_eV": 1.532, "optical_mass_in_electron_masses": 0.468, "unscreened_plasma_energy_eV": 1.92}, "undoped_with_rigid_bands": {"fermi_level_above_the_conduction_edge_eV": 1.377, "absorption_edge's_rise_eV": 1.63, "optical_mass_in_electron_masses": 0.481, "optical_mass_by_axis": {"across c": 0.492, "along c": 0.459}, "unscreened_plasma_energy_eV": 1.89, "states_at_the_fermi_level_per_eV_cm3": 2.2e+21}}, "band_at_the_fermi_surface": {"slope_over_the_undoped_band's": 1.05, "with_only_the_seven_nearest_put_down_to_the_array": 1.02, "with_the_array's_own_slowing": 0.93, "weight_kept_percent": 71, "on_the_dopant_percent": 18.0, "mostly_in_its_shell": "s", "on_the_replaced_atom_when_undoped_percent": 2.9}, "notes": ["The dopant's effect on the Fermi level's depth is uncertain. Against the uniform background it's -0.05 eV by the sampled k-points, but -0.13 eV by the two cells' own k-meshes, of a depth of 1.37 eV."]}, "r²SCAN, a meta-GGA": {"k_mesh": "6×6×6, shifted off Γ", "spin": "It was run without spin.", "outcome": "Each dopant gives 1 free electron to the host's conduction band, or 1.2×10²¹ cm⁻³.", "undoped_gap_eV": 1.661, "gap_change_eV": -0.215, "conduction_edge": {"shift_eV": -0.277, "weight_kept_percent": 85, "on_the_dopant_percent": 12.0, "split_between": [{"shift_eV": -0.277, "weight_percent": 85}, {"shift_eV": 0.809, "weight_percent": 13}]}, "valence_edge": {"shift_eV": -0.062, "weight_kept_percent": 88, "on_the_dopant_percent": 0.2}, "free_electrons": {"with_the_dopant": {"fermi_level_above_the_conduction_edge_eV": 1.3, "fermi_level_above_the_valence_edge_eV": 2.746, "absorption_edge's_rise_eV": 1.313, "optical_mass_in_electron_masses": 0.502, "unscreened_plasma_energy_eV": 1.85}, "undoped_in_a_uniform_background": {"gap_change_eV": -0.037, "fermi_level_above_the_conduction_edge_eV": 1.357, "absorption_edge's_rise_eV": 1.548, "optical_mass_in_electron_masses": 0.506, "unscreened_plasma_energy_eV": 1.84}, "undoped_with_rigid_bands": {"fermi_level_above_the_conduction_edge_eV": 1.348, "absorption_edge's_rise_eV": 1.576, "optical_mass_in_electron_masses": 0.507, "optical_mass_by_axis": {"across c": 0.519, "along c": 0.486}, "unscreened_plasma_energy_eV": 1.84, "states_at_the_fermi_level_per_eV_cm3": 2.3e+21}, "rigid_bands'_change_with_spin_orbit_coupling": {"fermi_level's_depth_eV": -0.002, "optical_mass_percent": 0}}, "band_at_the_fermi_surface": {"slope_over_the_undoped_band's": 1.01, "with_only_the_seven_nearest_put_down_to_the_array": 0.98, "with_the_array's_own_slowing": 0.89, "weight_kept_percent": 70, "on_the_dopant_percent": 19.0, "mostly_in_its_shell": "s", "on_the_replaced_atom_when_undoped_percent": 2.9}, "notes": ["The dopant's effect on the Fermi level's depth is uncertain. Against the uniform background it's -0.06 eV by the sampled k-points, but -0.11 eV by the two cells' own k-meshes, of a depth of 1.30 eV.", "The mass with the dopant is rough, and may change much with the cell, since the band keeps only 70% of its weight at the sampled k-points."]}, "TASK, a meta-GGA made for band gaps": {"k_mesh": "6×6×6, shifted off Γ", "spin": "It was run without spin.", "outcome": "Each dopant gives 1 free electron to the host's conduction band, or 1.2×10²¹ cm⁻³.", "undoped_gap_eV": 2.802, "gap_change_eV": -0.338, "conduction_edge": {"shift_eV": -0.405, "weight_kept_percent": 73, "on_the_dopant_percent": 19.0, "split_between": [{"shift_eV": -0.405, "weight_percent": 73}, {"shift_eV": 0.545, "weight_percent": 24}]}, "valence_edge": {"shift_eV": -0.067, "weight_kept_percent": 92, "on_the_dopant_percent": 0.2}, "free_electrons": {"with_the_dopant": {"fermi_level_above_the_conduction_edge_eV": 1.131, "fermi_level_above_the_valence_edge_eV": 3.595, "absorption_edge's_rise_eV": 0.901, "optical_mass_in_electron_masses": 0.514, "unscreened_plasma_energy_eV": 1.83}, "undoped_in_a_uniform_background": {"gap_change_eV": -0.111, "fermi_level_above_the_conduction_edge_eV": 1.228, "absorption_edge's_rise_eV": 1.225, "optical_mass_in_electron_masses": 0.52, "unscreened_plasma_energy_eV": 1.82}, "undoped_with_rigid_bands": {"fermi_level_above_the_conduction_edge_eV": 1.203, "absorption_edge's_rise_eV": 1.312, "optical_mass_in_electron_masses": 0.529, "optical_mass_by_axis": {"across c": 0.548, "along c": 0.494}, "unscreened_plasma_energy_eV": 1.8, "states_at_the_fermi_level_per_eV_cm3": 2.4e+21}}, "band_at_the_fermi_surface": {"slope_over_the_undoped_band's": 1.03, "with_only_the_seven_nearest_put_down_to_the_array": 0.98, "with_the_array's_own_slowing": 0.82, "weight_kept_percent": 52, "on_the_dopant_percent": 28.0, "mostly_in_its_shell": "s", "on_the_replaced_atom_when_undoped_percent": 3.3}, "notes": ["The dopant's effect on the Fermi level's depth is uncertain. Against the uniform background it's -0.10 eV by the sampled k-points, but -0.17 eV by the two cells' own k-meshes, of a depth of 1.13 eV.", "The mass with the dopant is rough, and may change much with the cell, since the band keeps only 52% of its weight at the sampled k-points."]}, "LAK, a meta-GGA made for gaps and bonding": {"k_mesh": "6×6×6, shifted off Γ", "spin": "It was run without spin.", "outcome": "Each dopant gives 1 free electron to the host's conduction band, or 1.2×10²¹ cm⁻³.", "undoped_gap_eV": 2.007, "gap_change_eV": -0.205, "conduction_edge": {"shift_eV": -0.263, "weight_kept_percent": 85, "on_the_dopant_percent": 13.0, "split_between": [{"shift_eV": -0.263, "weight_percent": 85}, {"shift_eV": 0.781, "weight_percent": 13}]}, "valence_edge": {"shift_eV": -0.059, "weight_kept_percent": 87, "on_the_dopant_percent": 0.1}, "free_electrons": {"with_the_dopant": {"fermi_level_above_the_conduction_edge_eV": 1.235, "fermi_level_above_the_valence_edge_eV": 3.037, "absorption_edge's_rise_eV": 1.263, "optical_mass_in_electron_masses": 0.504, "unscreened_plasma_energy_eV": 1.85}, "undoped_in_a_uniform_background": {"gap_change_eV": -0.004, "fermi_level_above_the_conduction_edge_eV": 1.286, "absorption_edge's_rise_eV": 1.515, "optical_mass_in_electron_masses": 0.508, "unscreened_plasma_energy_eV": 1.84}, "undoped_with_rigid_bands": {"fermi_level_above_the_conduction_edge_eV": 1.285, "absorption_edge's_rise_eV": 1.518, "optical_mass_in_electron_masses": 0.508, "optical_mass_by_axis": {"across c": 0.518, "along c": 0.489}, "unscreened_plasma_energy_eV": 1.84, "states_at_the_fermi_level_per_eV_cm3": 2.3e+21}}, "band_at_the_fermi_surface": {"slope_over_the_undoped_band's": 1.01, "with_only_the_seven_nearest_put_down_to_the_array": 0.98, "with_the_array's_own_slowing": 0.89, "weight_kept_percent": 70, "on_the_dopant_percent": 20.0, "mostly_in_its_shell": "s", "on_the_replaced_atom_when_undoped_percent": 3.0}, "notes": ["The dopant's effect on the Fermi level's depth is uncertain. Against the uniform background it's -0.05 eV by the sampled k-points, but -0.10 eV by the two cells' own k-meshes, of a depth of 1.23 eV.", "The mass with the dopant is rough, and may change much with the cell, since the band keeps only 70% of its weight at the sampled k-points."]}, "agreement": "The methods agree on the number of free carriers. At the undoped lattice the gap narrows in HSE06, r²SCAN, TASK and LAK. Against the rigid bands', the optical mass changes by no more than 8% in HSE06, r²SCAN, TASK and LAK."}, "repeat_in_a_second_code": {"method": "This case was drawn to be run in PBEsol in both VASP and Quantum ESPRESSO 7.5 (PseudoDojo's norm-conserving potentials, at 90 Ry), on the same structure and k-points. That tests the programs and potentials, and not the functional or our unfolding, since both take VASP's weights. Nor are these strains predictions, as the atoms aren't at rest in PBEsol.", "gap_change_eV": {"VASP": -0.188, "Quantum ESPRESSO": -0.189, "difference_percent": -1}, "conduction_band's_slope_over_the_undoped_one's": {"VASP": 1.006, "Quantum ESPRESSO": 1.005, "difference_percent": 0}, "linear_strain_over_the_dopants'_density_ang3": {"VASP": -0.74, "Quantum ESPRESSO": -0.59, "difference_percent": 20}}, "run_times": ["PBEsol bands of the doped cell in Quantum ESPRESSO (32 atoms): 400 s on 32 vCPUs (Intel Xeon).", "PBEsol bands of the undoped cell in Quantum ESPRESSO (32 atoms): 531 s on 32 vCPUs (AMD EPYC)."]}